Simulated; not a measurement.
{"material": "amorphous La₀.₈Be₀.₂O₁.₄ on 4H-SiC", "family": "amorphous insulators on GaN and silicon carbide", "design": {"channel": "4H-SiC", "host": "La", "guest": "Be", "share": 0.2, "nitrogen": 0}, "what": "one cell of amorphous La₀.₈Be₀.₂O₁.₄", "formula": "Be8La32O56", "method": "Quenched from the melt with the learned potential PET-MAD, which also gave the vibrations, and relaxed with its cell in r²SCAN (our DFT code). The gap with vibrations is from one snapshot, so its difference from the gap at rest is noisy. A gap is at Γ. It passes over one filled level for every 20 anions, and up to as many empty ones that are spread over fewer than ten atoms. The optical permittivity is from r²SCAN in VASP.", "check_against_measurements": {"summary": "Barriers for holes were compared with 18 photoemission values from three groups, mostly of simple oxides on GaN. A change of insulator within one group's values was 0.63 eV off, against 1.03 eV for predicting no change, but among the metal oxides alone it was hardly better than predicting no change. Barriers for electrons failed the same check (1.6 eV off, no better than no change), and oxynitrides, the interface's own dipole and the other properties are unchecked.", "properties": {"barrier for holes": {"bar": "missed, with an error in a change of 0.63 eV, where 0.5 was allowed and predicting no change gives 1.03", "least_change_taken_as_resolved": "0.65 eV"}}, "failed": {"barrier for electrons": "an error in a change of 1.63 eV, against a bar of 0.50 and 1.60 for predicting no change"}}, "known_limit": "Against 12 measured cases on GaN and SiC, ten of this method's conduction edges were within about 0.8 eV, as often high as low. MgO's was about 3 eV too low, and that of an oxide of Al and Ti 1.5 eV too high. So a change in the barrier for electrons between insulators was no better than predicting none.", "caveats": ["By our own rule, a cell is partly crystallised if its cations' strongest Bragg peak is over half a perfect crystal's. Glassy ones have 0.15 to 0.4 of it, and some lie between.", "The hybrid's gaps of these glasses can miss those of real films by about 2 eV either way. Silica's is 9.9 eV against a measured 8.9 (Afanas'ev and Stesmans, 2000), and MgO's barriers on GaN are 2.3 eV for holes and 0.1 for electrons, against a measured 1.2 and 2.8 (Supardan and colleagues, 2019)."], "quench_ps": 14.1, "partly_crystallised": false, "density_g_cm3": 5.723, "optical_permittivity_zz": 4.038, "gap_ev": {"r2scan": 3.413, "hse06": 4.399, "dielectric_dependent_pbe0": 5.119, "dielectric_dependent_pbe0_with_vibrations": 4.665}, "cations": {"Be": {"anions_around": 3.375, "median_bond_angstrom": 1.582}, "La": {"anions_around": 6.594, "median_bond_angstrom": 2.46}}, "largest_force_left_ev_angstrom": 0.046, "structure_from_learned_potential": {"lattice_angstrom": [[11.596, 0.0, 0.0], [0.0, 11.596, 0.0], [0.0, 0.0, 11.596]], "sites_fractional": [["La", 0.5617, 0.068, 0.453], ["O", 0.568, 0.1066, 0.6564], ["La", 0.6985, 0.7685, 0.4355], ["O", 0.9192, 0.6103, 0.9898], ["O", 0.3706, 0.4626, 0.7856], ["O", 0.7482, 0.2062, 0.0873], ["La", 0.2166, 0.5229, 0.6527], ["Be", 0.1817, 0.886, 0.8926], ["La", 0.9079, 0.9965, 0.3981], ["La", 0.0533, 0.3308, 0.3636], ["La", 0.5535, 0.5708, 0.1882], ["La", 0.7688, 0.2702, 0.5964], ["La", 0.3084, 0.6221, 0.9296], ["O", 0.6091, 0.273, 0.4715], ["O", 0.5047, 0.9107, 0.102], ["O", 0.2602, 0.7126, 0.6012], ["La", 0.927, 0.5366, 0.7782], ["O", 0.6226, 0.3661, 0.7168], ["Be", 0.7747, 0.7422, 0.6756], ["O", 0.8834, 0.0519, 0.1943], ["O", 0.5142, 0.963, 0.8247], ["O", 0.0741, 0.1383, 0.3648], ["O", 0.0082, 0.7925, 0.1159], ["O", 0.7992, 0.0838, 0.5442], ["La", 0.6792, 0.0192, 0.1581], ["O", 0.1826, 0.3416, 0.2063], ["La", 0.8734, 0.5296, 0.4831], ["La", 0.8791, 0.6634, 0.2027], ["O", 0.73, 0.5841, 0.3302], ["La", 0.0847, 0.719, 0.4372], ["O", 0.4096, 0.4965, 0.3257], ["O", 0.7271, 0.5246, 0.8817], ["O", 0.7377, 0.7723, 0.7966], ["O", 0.9092, 0.3644, 0.8998], ["O", 0.9609, 0.1383, 0.0037], ["La", 0.7479, 0.9898, 0.7318], ["O", 0.3449, 0.1856, 0.0851], ["O", 0.7642, 0.617, 0.6263], ["O", 0.0776, 0.9121, 0.4979], ["La", 0.6055, 0.7976, 0.9402], ["La", 0.2116, 0.8284, 0.1367], ["O", 0.8992, 0.7771, 0.3668], ["La", 0.4657, 0.2963, 0.6205], ["O", 0.8221, 0.8418, 0.6018], ["Be", 0.8825, 0.1759, 0.1134], ["O", 0.5474, 0.7323, 0.5759], ["O", 0.4287, 0.1759, 0.8278], ["Be", 0.5054, 0.0854, 0.7696], ["O", 0.9432, 0.2895, 0.1788], ["O", 0.2052, 0.935, 0.7623], ["La", 0.3318, 0.3268, 0.9311], ["O", 0.3745, 0.1877, 0.4379], ["O", 0.9359, 0.3953, 0.6367], ["O", 0.7362, 0.9471, 0.9724], ["O", 0.8556, 0.3455, 0.416], ["O", 0.1434, 0.2736, 0.9499], ["O", 0.0705, 0.7876, 0.896], ["La", 0.3773, 0.0206, 0.9784], ["O", 0.1415, 0.6217, 0.0612], ["O", 0.1614, 0.9868, 0.9965], ["O", 0.2411, 0.9975, 0.235], ["O", 0.7034, 0.9516, 0.3552], ["La", 0.7257, 0.301, 0.2698], ["O", 0.3576, 0.4759, 0.0638], ["La", 0.4018, 0.7194, 0.4432], ["La", 0.2364, 0.5361, 0.224], ["La", 0.7154, 0.3182, 0.9126], ["O", 0.0227, 0.6326, 0.6088], ["Be", 0.038, 0.6993, 0.0029], ["La", 0.5745, 0.5699, 0.7091], ["O", 0.573, 0.1505, 0.2666], ["Be", 0.4767, 0.8043, 0.178], ["O", 0.4035, 0.7058, 0.1213], ["La", 0.0387, 0.8489, 0.6927], ["Be", 0.3496, 0.4718, 0.4426], ["La", 0.1316, 0.146, 0.1344], ["O", 0.4707, 0.6984, 0.8207], ["La", 0.2375, 0.0319, 0.4285], ["O", 0.5795, 0.3806, 0.1697], ["O", 0.2381, 0.7283, 0.3162], ["O", 0.5352, 0.7647, 0.2923], ["O", 0.4153, 0.49, 0.5551], ["O", 0.2155, 0.4654, 0.4456], ["O", 0.7952, 0.1875, 0.7881], ["La", 0.935, 0.9391, 0.9935], ["O", 0.1244, 0.5124, 0.8351], ["O", 0.7084, 0.6609, 0.07], ["O", 0.0119, 0.5508, 0.3135], ["La", 0.9985, 0.1943, 0.8224], ["La", 0.3822, 0.8483, 0.7036], ["Be", 0.7811, 0.6001, 0.9749], ["O", 0.3977, 0.9213, 0.5013], ["La", 0.0387, 0.4218, 0.035], ["O", 0.3005, 0.8285, 0.9364], ["O", 0.9433, 0.9933, 0.7916], ["La", 0.4173, 0.2769, 0.2502]]}, "structure_after_r2scan": {"lattice_angstrom": [[11.472, -0.211, -0.079], [-0.211, 11.914, 0.249], [-0.079, 0.249, 11.501]], "sites_fractional": [["La", 0.5669, 0.0624, 0.4527], ["O", 0.5648, 0.1157, 0.6523], ["La", 0.7052, 0.7623, 0.4317], ["O", 0.9173, 0.6113, 0.9851], ["O", 0.3687, 0.4738, 0.7949], ["O", 0.7479, 0.203, 0.0799], ["La", 0.2141, 0.5251, 0.6549], ["Be", 0.1859, 0.8895, 0.8896], ["La", 0.9049, 0.9967, 0.4023], ["La", 0.0539, 0.3243, 0.3654], ["La", 0.5585, 0.5662, 0.1953], ["La", 0.7635, 0.2665, 0.5939], ["La", 0.3046, 0.6258, 0.9301], ["O", 0.6045, 0.2789, 0.4599], ["O", 0.499, 0.9091, 0.1079], ["O", 0.2625, 0.7117, 0.605], ["La", 0.9196, 0.5366, 0.7765], ["O", 0.6233, 0.3707, 0.7053], ["Be", 0.7691, 0.7464, 0.6749], ["O", 0.8837, 0.0564, 0.1976], ["O", 0.5203, 0.9703, 0.8252], ["O", 0.0717, 0.1368, 0.3774], ["O", 0.0093, 0.7916, 0.1116], ["O", 0.7842, 0.0842, 0.5378], ["La", 0.6788, 0.0193, 0.1576], ["O", 0.1871, 0.335, 0.2123], ["La", 0.871, 0.5222, 0.4827], ["La", 0.8841, 0.6568, 0.1987], ["O", 0.7317, 0.5819, 0.3292], ["La", 0.0839, 0.7266, 0.4365], ["O", 0.4093, 0.4844, 0.3272], ["O", 0.7205, 0.5215, 0.8819], ["O", 0.731, 0.7725, 0.7963], ["O", 0.9062, 0.3658, 0.9032], ["O", 0.9655, 0.1405, 0.0052], ["La", 0.745, 0.9887, 0.7329], ["O", 0.344, 0.1815, 0.0905], ["O", 0.7675, 0.6248, 0.6249], ["O", 0.076, 0.911, 0.5018], ["La", 0.6005, 0.7962, 0.9461], ["La", 0.2144, 0.8287, 0.1353], ["O", 0.901, 0.7764, 0.3587], ["La", 0.467, 0.2955, 0.6041], ["O", 0.8237, 0.8479, 0.602], ["Be", 0.8839, 0.1766, 0.1115], ["O", 0.5559, 0.7366, 0.5763], ["O", 0.4454, 0.1803, 0.8368], ["Be", 0.5123, 0.0929, 0.7718], ["O", 0.9442, 0.288, 0.1764], ["O", 0.2081, 0.9355, 0.7558], ["La", 0.3453, 0.3293, 0.9352], ["O", 0.3728, 0.1847, 0.4418], ["O", 0.9312, 0.3881, 0.648], ["O", 0.7405, 0.9392, 0.9801], ["O", 0.8563, 0.3424, 0.4149], ["O", 0.1503, 0.2825, 0.9388], ["O", 0.0724, 0.7922, 0.8951], ["La", 0.381, 0.0252, 0.9789], ["O", 0.1384, 0.6268, 0.066], ["O", 0.167, 0.9874, 0.9922], ["O", 0.2209, 0.9885, 0.2423], ["O", 0.7012, 0.9474, 0.3539], ["La", 0.7285, 0.2956, 0.2622], ["O", 0.3395, 0.475, 0.062], ["La", 0.4035, 0.7226, 0.4495], ["La", 0.2342, 0.5337, 0.2297], ["La", 0.707, 0.3168, 0.9068], ["O", 0.0225, 0.6245, 0.601], ["Be", 0.0356, 0.7016, 0.0007], ["La", 0.5696, 0.5727, 0.7124], ["O", 0.5746, 0.1475, 0.2656], ["Be", 0.4809, 0.7953, 0.1774], ["O", 0.4183, 0.6985, 0.1118], ["La", 0.0316, 0.8541, 0.6962], ["Be", 0.3507, 0.4713, 0.4472], ["La", 0.1344, 0.146, 0.1365], ["O", 0.4686, 0.7027, 0.82], ["La", 0.2361, 0.0298, 0.4339], ["O", 0.5802, 0.3801, 0.1619], ["O", 0.2415, 0.7187, 0.3138], ["O", 0.5382, 0.7549, 0.2938], ["O", 0.419, 0.4995, 0.5575], ["O", 0.2172, 0.452, 0.4541], ["O", 0.7859, 0.184, 0.7892], ["La", 0.941, 0.944, 0.9935], ["O", 0.1191, 0.5236, 0.8377], ["O", 0.7074, 0.6558, 0.0669], ["O", 0.0114, 0.5502, 0.3221], ["La", 0.99, 0.2072, 0.8199], ["La", 0.3826, 0.853, 0.7066], ["Be", 0.7773, 0.5996, 0.9712], ["O", 0.4005, 0.9208, 0.5003], ["La", 0.0495, 0.4221, 0.0279], ["O", 0.3052, 0.8349, 0.9354], ["O", 0.9434, 0.0001, 0.7877], ["La", 0.4179, 0.2771, 0.2557]]}, "run_times": ["r²SCAN and HSE06 on the channel's crystal in our DFT code (8 atoms): 8 s on 16 vCPUs (Intel Xeon).", "melt, quench and vibrations of the glass with PET-MAD, 6 runs (96 atoms): 1,559 to 2,398 s each on 4 vCPUs (AMD EPYC).", "r²SCAN relaxation of the glass in our DFT code, 6 runs (96 atoms): 263 to 1,312 s each on 16 vCPUs (Intel Xeon).", "levels of the glass in our DFT code, once with HSE06 and twice with dielectric-dependent PBE0, 6 runs (96 atoms): 370 to 572 s each on 16 vCPUs (Intel Xeon).", "melt and quench of the insulator on the channel with PET-MAD, 10 runs (276 atoms): 1,299 to 2,376 s each on 16 vCPUs (AMD EPYC).", "r²SCAN relaxation of the stack in our DFT code, 10 runs (372 atoms): 237 to 580 s each on 16 vCPUs (Intel Xeon)."]}